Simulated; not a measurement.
{"formula": "Ag2Au", "space_group": "C2/m", "property": "Bader charges", "method": {"name": "r²SCAN, with Bader's analysis of the density", "program": "our DFT code", "known_error": "In our tests on over 100 crystals, our DFT code's and VASP's mean charges of an element differed by 0.01 e in the median, and by about 0.3 e at most, in perchlorates, where our DFT code's match a calculation with all the electrons."}, "notes": ["A Bader charge is not an oxidation state: in a salt it's usually smaller, and in an alloy it also counts how the atoms share the space.", "Our own script averages the atoms' charges, and gives any maximum of the density on a bond between two like atoms of a non-metal or metalloid to those atoms.", "Electrons between the atoms, as in an electride, count as an atom's unless the density has a maximum there.", "The values leave out spin–orbit coupling."], "structure": {"cell": {"a": 10.831, "b": 2.881, "c": 6.95, "beta": 105.74}, "sites": [["Ag", "4i", 0.0274, 0, 0.3063], ["Ag", "4i", 0.363, 0, 0.9742], ["Au", "4i", 0.3041, 0, 0.357]], "relaxed_in": "r²SCAN", "starting_structure": "a calculated one from the Alexandria database"}, "values": {"mean_charges_e": {"Ag": 0.12, "Au": -0.24}, "mean_basin_volumes_Å3": {"Ag": 16.5, "Au": 19.1}}, "ground_state": {"method": "r²SCAN", "program": "our DFT code", "energy_above_hull_meV_per_atom": 19, "magnetic_order": "none"}, "notes_on_the_results": {"notes": ["The remaining notes are on the crystal's structure and ground state.", "Another structure of this formula, one from Alexandria in space group Immm, lies 18 meV per atom below the crystal."]}, "run_times": {"this_property": ["Our DFT code, r²SCAN single point with Bader charges (6 atoms, 972 k-points): 66 s on 4 vCPUs (Intel Xeon)."]}}